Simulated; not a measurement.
{"formula": "SrNi2Si2", "space_group": "Cmcm", "property": "surface energy and work function", "of": {"face": "(0 0 1)", "terminations": ["Si, with 2 Ni at 0.77 Å beneath it as cut", "Sr, with Si at 1.88 Å beneath it as cut"]}, "method": {"name": "r²SCAN on a slab", "program": "dft", "known_error": "In our r²SCAN tests, work functions were 0.2 eV too low on average and up to 0.7 (37 faces of 16 crystals), and five elements' mean surface energies within 21% of measurement; compounds' are untested."}, "notes": ["The slab has no spin, so any moment that Ni would take up at the face is left out.", "The surface stress is rough: in our test on one face of a metal, it went from 0.8 to 1.9 N/m with the mesh and the thickness.", "The slab's two sides differ, so its energy and stress are their means, and any pair of numbers is in the order of the terminations.", "The slab is bare and stoichiometric. A learned potential (PET-OMat) chose its cut and starting positions, from which r²SCAN relaxed it, with its middle held. A reconstruction may have been missed, and no other thickness was tried."], "values": {"mean_surface_energy_J_per_m2": 1.08, "work_function_eV": [4.83, 2.84], "mean_tensile_surface_stress_averaged_over_directions_N_per_m": -0.2, "outer_atoms_move_out_from_slab_middle_A": [{"Si": -0.11}, {"Sr": -0.15}]}, "structure": {"cell": {"a": 6.401, "b": 5.305, "c": 10.607}, "sites": [["Sr", "4c", 0, 0.2061, 0.25], ["Ni", "8e", 0.2052, 0, 0], ["Si", "8f", 0, 0.31, 0.573]], "relaxed_in": "r²SCAN", "starting_structure": "a calculated one from the Open Quantum Materials Database", "slab": {"atoms": 10, "thickness_A": 10.6, "surface_cell": {"a": 4.16, "b": 4.16, "gamma": 100.7}}}, "ground_state": {"method": "r²SCAN", "program": "dft", "energy_above_hull_meV_per_atom": 0, "magnetic_order": "none"}, "notes_on_the_results": {"notes": ["The cut breaks 23.6 Sr–Ni (3.15 to 3.61 Å) and 11.8 Sr–Si (3.18 to 3.32 Å) bonds per nm², besides 17.7 Sr–Si (3.47 to 3.71 Å) contacts, for the two new faces together.", "Another cut of this face gives 1.0 J/m²."]}, "run_times": {"this_property": ["The learned potential PET-OMat, first guess at the structure, which DFT may not use (10 atoms): 8 s on 4 vCPUs (Intel Xeon).", "The learned potential PET-OMat, screening and relaxations of candidate slabs, 3 runs (at most 112 atoms): from 55 s (1 face) to 6.5 min (13 faces) on 16 vCPUs, summing to 8.8 min.", "r²SCAN relaxation in a fixed cell, 4 runs (cell with vacuum): from 11 s (10 atoms, 81 k-points, 4 steps) to 47 s (40 atoms, 27 k-points, 6 steps) on 16 vCPUs (AMD EPYC), summing to 1.9 min.", "r²SCAN single point, 8 runs: from 12 s (10 atoms, 1,183 k-points) to 88 s (40 atoms, 65 k-points, cell with vacuum) on 16 vCPUs, summing to 4.3 min.", "Together these used 4.0 vCPU-hours.", "These runs were for 4 cuts of its faces together."]}}